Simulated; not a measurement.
{"formula": "LaAsS3", "space_group": "Pna2_1", "property": "Bader charges", "method": {"name": "r²SCAN, with Bader's analysis of the density", "program": "our DFT code", "known_error": "In our tests on over 100 crystals, our DFT code's and VASP's mean charges of an element differed by 0.01 e in the median, and by about 0.3 e at most, in perchlorates, where our DFT code's match a calculation with all the electrons."}, "notes": ["A Bader charge is not an oxidation state: in a salt it's usually smaller, and in an alloy it also counts how the atoms share the space.", "Our own script averages the atoms' charges, and gives any maximum of the density on a bond between two like atoms of a non-metal or metalloid to those atoms.", "The remaining notes are on the crystal's structure and ground state.", "The gap in r²SCAN is typically 20 to 30% too narrow, by our tests."], "caution": "The crystal's structure or ground state is in some doubt; see the notes after the results.", "structure": {"cell": {"a": 7.515, "b": 6.637, "c": 9.602}, "sites": [["La", "4a", 0.1109, 0.0406, 0], ["As", "4a", 0.0415, 0.5381, 0.2138], ["S", "4a", 0.0327, 0.3591, 0.4955], ["S", "4a", 0.1695, 0.8214, 0.3019], ["S", "4a", 0.2017, 0.8502, 0.6826]], "relaxed_in": "r²SCAN", "starting_structure": "a calculated one from the Alexandria database"}, "values": {"mean_charges_e": {"La": 1.98, "As": 0.89, "S": -0.96}, "mean_basin_volumes_Å3": {"La": 21.4, "As": 16.5, "S": 27.3}}, "ground_state": {"method": "r²SCAN", "program": "our DFT code", "energy_above_hull_meV_per_atom": 39, "magnetic_order": "none"}, "notes_on_the_results": {"notes": ["The remaining notes are on the crystal's structure and ground state.", "Another structure of this formula, one built by analogy with a form of LaAsO₃, in space group P2_1/m, lies 33 meV per atom below the crystal."]}, "run_times": {"this_property": ["Our DFT code, r²SCAN single point with Bader charges (20 atoms, 90 k-points): 44 s on 4 vCPUs (AMD EPYC)."]}}